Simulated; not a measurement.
{"material": "amorphous SiO₂/largely crystalline HfO₂ with an oxide layer of 75% Al and 25% Ti", "family": "dipole layers between amorphous silica and largely crystalline hafnia", "design": {"dopant": "Al", "codopant": "Ti", "share": 25}, "added_cations_1e14_per_cm2": {"Al": 5.44, "Ti": 1.81}, "method": "Learned potentials made this structure. NEP89 quenched the two films, and PET-MAD relaxed them, and then, with every mass set to 25 u, melted the middle of the stack at 5000 K, held it at 3200 K for 4.5 ps, cooled it to 1400 K in 9 ps and then to 100 K, and relaxed it. r²SCAN at 500 eV (PAW, Γ point, dipole correction) then relaxed it for up to 12 steps, towards 0.12 eV/Å. Atoms tagged 0 stayed where the potentials put them, and those tagged 2 moved as one body. The undoped stacks' and crystalline oxides' values were calculated beforehand in the DFT code, with the same PAW files. A threshold shift is the vacuum step of a blank, which is the same stack with a layer of HfO₂, less this stack's.", "check_against_measurements": "This method missed its check: for six elements, differences between mean shifts were 0.32 V off, where 0.25 was allowed and predicting no change gives 0.44. That supports a large change's direction, and not its size. The other quantities are unchecked. Measured with Al alone, in other stacks: +40 mV for each 10¹⁴/cm² (Suarez-Segovia et al., IEEE Electron Device Letters), and +0.12 V for 0.56 nm of its oxide (Zheng et al., IEEE Transactions on Electron Devices, 2022). Measured with Ti alone, in other stacks: about +0.25 V for 1 nm of its oxide (Maeng et al., Applied Physics Letters 96, 082905, 2010).", "limits": "There is no silicon channel, gate metal or fixed charge, and the layer was put at the interface by hand. The potentials have no explicit long-range electrostatics. PET-MAD's energies favour large dipoles more than r²SCAN's do, so it probably exaggerates differences between layers. The slab's free faces can set its gap. The melt's height is fixed by an assumed volume for each oxide, which the added thickness mostly repeats.", "note": "This is one small glass. Its step scatters from glass to glass by 0.6 to 1.2 V, depending on the layer, so only the mean of many is a prediction. A state's shares are as the DFT code divides it among the atoms, and another division would give other shares.", "zero_of_the_shifts": "The blank only adds HfO₂ to HfO₂, which should shift nothing, yet its vacuum step lies 0.26 ± 0.05 V from that of the stack with no layer, for an unknown cause. So the zero of these shifts is unsure by about that much, and those from the blank were mostly more negative than the measured ones.", "threshold_shift_of_all_cells_V": {"mean": 0.167, "standard_error": 0.069, "cells": 128, "mean_from_the_stack_with_no_layer": 0.431}, "r2SCAN": {"vacuum_step_hafnia_less_silica_eV": -1.126, "slab_gap_eV": 2.869, "highest_filled_state_shares": {"O": 0.95, "Si": 0.0, "Hf": 0.05, "Al": 0.0, "Ti": 0.0}, "lowest_empty_state_shares": {"O": 0.18, "Si": 0.0, "Hf": 0.02, "Al": 0.01, "Ti": 0.79}, "threshold_shift_V": 0.21, "largest_force_left_eV_per_angstrom": 0.067, "dopants": {"Al": {"effective_coordination_number": 4.23, "oxygen_bond_angstrom": 1.8, "share_of_its_oxygens_on_Si": 0.32, "share_of_its_oxygens_on_Hf": 0.59}, "Ti": {"effective_coordination_number": 4.89, "oxygen_bond_angstrom": 1.909, "share_of_its_oxygens_on_Si": 0.18, "share_of_its_oxygens_on_Hf": 0.64}}, "Si_O_Si_bridges": 43, "oxygens_on_one_Si": 10, "O_O_bonds": 0}, "structure_from_the_learned_potentials": {"cell_angstrom": [10.5, 10.5, 29.0], "elements": "O O O O O O O O O O Si O O Si O Si O Si Si Si O O Si O Si Si O O O O O O O O O Si Si Si Si O O O O Si Si Si Si O O O O O O Si O Si Si Si O Si Si O O O Si O O O O O O O O O Hf O O Hf O O O O Hf Hf O Hf Hf O O O O O O O Hf Hf Hf O O O Hf O O O O Hf O O O O O Hf Hf O O O O Hf O O O Hf Hf O O Hf Hf O O O Hf O Hf O O Hf Hf O Hf O Hf O O O O O Al Ti O O Al O Ti Al O O O Al O Al Al O O O O", "tags": "111111010110011001101100110001111110100000001100101011010100010101000000212212122222111121121111122112211112221212222211212122112222211111212211111111111111111111111", "positions_angstrom": [[10.317, 6.71, 13.887], [1.926, 6.502, 12.175], [8.617, 9.529, 10.467], [0.485, 0.014, 11.022], [8.214, 5.492, 15.277], [2.683, 3.605, 14.205], [4.453, 9.65, 6.928], [10.459, 1.655, 15.813], [8.537, 1.467, 6.479], [6.351, 8.197, 10.311], [1.268, 7.306, 13.395], [7.376, 3.233, 5.166], [0.946, 4.693, 7.168], [1.226, 3.932, 10.369], [5.515, 0.282, 10.781], [6.876, 3.673, 9.09], [5.668, 2.308, 6.691], [4.451, 0.498, 12.005], [1.515, 10.299, 12.289], [7.638, 4.477, 6.207], [7.599, 4.626, 10.174], [6.984, 2.108, 9.56], [7.037, 1.801, 5.951], [3.736, 7.984, 8.987], [3.041, 3.254, 12.638], [9.979, 10.114, 9.774], [4.227, 7.091, 6.58], [0.634, 2.072, 6.759], [2.06, 8.692, 7.061], [7.411, 8.585, 12.688], [10.232, 4.526, 10.72], [2.282, 5.159, 10.086], [5.907, 3.801, 15.517], [1.476, 0.862, 13.506], [8.647, 6.881, 10.95], [10.15, 5.696, 7.192], [7.764, 8.289, 11.143], [1.544, 3.213, 7.497], [5.978, 0.838, 9.338], [6.539, 0.26, 5.574], [0.088, 8.867, 8.894], [5.784, 6.479, 8.557], [7.687, 3.846, 7.705], [4.573, 2.698, 7.817], [3.118, 5.782, 11.326], [5.091, 7.381, 9.721], [0.469, 8.68, 7.312], [9.09, 5.178, 6.066], [4.389, 6.685, 10.987], [5.279, 3.87, 8.732], [5.206, 10.43, 13.276], [10.352, 9.984, 6.536], [3.036, 10.234, 11.694], [7.372, 4.285, 16.081], [9.738, 0.863, 8.666], [9.744, 6.044, 15.269], [5.798, 6.813, 6.949], [8.998, 5.481, 10.179], [4.536, 1.378, 8.773], [9.944, 0.983, 7.066], [3.575, 8.362, 7.398], [3.805, 4.612, 12.19], [6.461, 5.6, 6.12], [1.166, 8.842, 13.003], [6.073, 9.755, 6.791], [4.056, 2.046, 12.365], [9.519, 5.755, 8.685], [6.605, 8.215, 6.639], [3.15, 3.108, 7.156], [6.627, 10.364, 8.207], [1.504, 2.949, 9.085], [10.481, 7.232, 6.794], [4.693, 1.287, 22.016], [4.278, 9.749, 17.554], [1.191, 8.008, 23.406], [1.188, 9.262, 21.823], [6.73, 0.668, 16.972], [6.44, 5.423, 22.306], [1.78, 9.691, 15.751], [1.193, 6.536, 22.018], [6.439, 4.049, 23.776], [8.187, 9.264, 21.823], [9.94, 5.425, 22.306], [4.693, 2.756, 23.408], [2.866, 4.763, 16.509], [1.132, 3.907, 19.701], [10.062, 1.172, 18.806], [6.494, 7.874, 20.367], [8.19, 6.539, 22.016], [6.51, 2.668, 19.925], [1.183, 5.551, 18.456], [1.194, 4.011, 21.826], [2.195, 7.799, 17.438], [6.546, 10.473, 19.799], [3.088, 6.087, 18.216], [2.986, 0.944, 18.357], [3.53, 8.343, 16.002], [2.942, 1.609, 23.834], [2.94, 4.05, 23.784], [9.938, 2.725, 20.128], [8.211, 3.855, 19.581], [9.936, 1.61, 23.833], [2.943, 6.86, 23.834], [6.365, 5.134, 20.142], [2.816, 2.559, 19.619], [4.25, 3.308, 16.487], [2.286, 6.847, 14.669], [6.44, 9.3, 23.781], [8.191, 1.292, 22.008], [4.691, 6.539, 22.014], [3.414, 10.436, 20.03], [9.938, 0.174, 22.307], [4.661, 3.563, 19.834], [6.439, 6.858, 23.833], [9.941, 6.86, 23.832], [4.697, 9.263, 21.821], [4.688, 4.011, 21.825], [2.94, 0.174, 22.306], [4.314, 7.255, 19.305], [5.546, 8.942, 15.293], [1.19, 1.287, 22.023], [6.177, 6.453, 18.582], [4.692, 8.008, 23.406], [7.857, 0.042, 14.709], [2.941, 9.301, 23.775], [8.191, 2.758, 23.402], [4.932, 9.084, 19.74], [2.932, 1.691, 16.266], [8.191, 4.016, 21.82], [6.445, 1.607, 23.831], [8.19, 8.008, 23.407], [9.939, 4.052, 23.777], [6.443, 0.171, 22.305], [2.986, 5.049, 20.136], [1.217, 0.016, 18.288], [0.467, 8.911, 17.235], [8.148, 8.788, 19.686], [6.655, 8.537, 18.02], [1.191, 2.76, 23.41], [4.622, 4.641, 18.153], [2.942, 5.422, 22.311], [9.936, 9.301, 23.778], [9.513, 10.39, 20.149], [8.164, 6.742, 18.892], [8.412, 3.009, 15.9], [4.861, 2.076, 18.113], [5.96, 9.613, 16.846], [8.454, 0.973, 16.054], [9.457, 4.5, 17.824], [9.3, 10.227, 17.246], [6.56, 9.555, 13.868], [7.054, 4.757, 17.605], [9.904, 6.243, 18.529], [2.035, 5.023, 15.03], [4.566, 6.909, 16.825], [0.287, 4.712, 15.45], [10.03, 7.075, 16.504], [6.602, 1.412, 18.653], [8.289, 2.048, 18.312], [10.201, 3.327, 16.607], [1.548, 0.938, 15.26], [1.693, 3.152, 11.721], [0.823, 2.734, 17.97], [10.178, 8.107, 18.93], [9.889, 5.26, 20.194]]}, "structure_after_r2SCAN": {"cell_angstrom": [10.5, 10.5, 29.0], "elements": "O O O O O O O O O O Si O O Si O Si O Si Si Si O O Si O Si Si O O O O O O O O O Si Si Si Si O O O O Si Si Si Si O O O O O O Si O Si Si Si O Si Si O O O Si O O O O O O O O O Hf O O Hf O O O O Hf Hf O Hf Hf O O O O O O O Hf Hf Hf O O O Hf O O O O Hf O O O O O Hf Hf O O O O Hf O O O Hf Hf O O Hf Hf O O O Hf O Hf O O Hf Hf O Hf O Hf O O O O O Al Ti O O Al O Ti Al O O O Al O Al Al O O O O", "tags": "111111010110011001101100110001111110100000001100101011010100010101000000212212122222111121121111122112211112221212222211212122112222211111212211111111111111111111111", "positions_angstrom": [[10.39, 6.485, 13.766], [2.025, 6.299, 12.131], [8.627, 9.534, 10.45], [0.535, -0.052, 10.985], [8.339, 5.174, 15.072], [2.884, 3.424, 14.087], [4.453, 9.65, 6.928], [10.609, 1.334, 15.693], [8.537, 1.467, 6.479], [6.382, 8.197, 10.246], [1.336, 7.112, 13.315], [7.376, 3.233, 5.166], [0.946, 4.693, 7.168], [1.256, 3.936, 10.352], [5.571, 0.183, 10.741], [6.876, 3.673, 9.09], [5.668, 2.308, 6.691], [4.481, 0.332, 11.937], [1.588, 10.106, 12.195], [7.638, 4.477, 6.207], [7.624, 4.603, 10.179], [6.975, 2.109, 9.564], [7.037, 1.801, 5.951], [3.736, 7.984, 8.987], [3.147, 3.131, 12.503], [9.988, 10.109, 9.762], [4.227, 7.091, 6.58], [0.634, 2.072, 6.759], [2.06, 8.692, 7.061], [7.432, 8.45, 12.611], [10.273, 4.534, 10.721], [2.348, 5.117, 9.999], [6.045, 3.467, 15.315], [1.617, 0.652, 13.415], [8.689, 6.87, 10.899], [10.15, 5.696, 7.192], [7.795, 8.256, 11.069], [1.544, 3.213, 7.497], [5.978, 0.838, 9.338], [6.539, 0.26, 5.574], [0.088, 8.867, 8.894], [5.784, 6.479, 8.557], [7.687, 3.846, 7.705], [4.573, 2.698, 7.817], [3.225, 5.67, 11.241], [5.102, 7.391, 9.706], [0.469, 8.68, 7.312], [9.09, 5.178, 6.066], [4.446, 6.658, 10.973], [5.279, 3.87, 8.732], [5.22, 10.301, 13.234], [10.352, 9.984, 6.536], [3.106, 10.016, 11.589], [7.512, 3.955, 15.867], [9.738, 0.863, 8.666], [9.86, 5.735, 15.12], [5.798, 6.813, 6.949], [9.021, 5.458, 10.172], [4.536, 1.378, 8.773], [9.944, 0.983, 7.066], [3.575, 8.362, 7.398], [3.948, 4.456, 12.015], [6.461, 5.6, 6.12], [1.209, 8.636, 12.872], [6.073, 9.755, 6.791], [4.08, 1.883, 12.194], [9.519, 5.755, 8.685], [6.605, 8.215, 6.639], [3.15, 3.108, 7.156], [6.627, 10.364, 8.207], [1.504, 2.949, 9.085], [10.481, 7.232, 6.794], [4.899, 0.876, 21.829], [4.467, 9.398, 17.42], [1.397, 7.597, 23.219], [1.394, 8.851, 21.636], [6.902, 0.286, 16.824], [6.646, 5.013, 22.118], [1.918, 9.363, 15.587], [1.399, 6.126, 21.831], [6.645, 3.638, 23.589], [8.393, 8.853, 21.636], [10.146, 5.014, 22.119], [4.899, 2.346, 23.22], [2.993, 4.453, 16.382], [1.33, 3.535, 19.518], [10.246, 0.815, 18.612], [6.688, 7.511, 20.202], [8.396, 6.129, 21.829], [6.708, 2.287, 19.742], [1.356, 5.217, 18.324], [1.4, 3.6, 21.639], [2.37, 7.483, 17.313], [6.737, 10.092, 19.599], [3.259, 5.75, 18.059], [3.204, 0.564, 18.197], [3.68, 8.021, 15.853], [3.148, 1.198, 23.646], [3.146, 3.639, 23.597], [10.128, 2.341, 19.946], [8.408, 3.472, 19.408], [10.142, 1.2, 23.646], [3.149, 6.45, 23.647], [6.56, 4.744, 19.95], [3.011, 2.181, 19.437], [4.39, 2.999, 16.298], [2.352, 6.613, 14.586], [6.646, 8.89, 23.594], [8.397, 0.881, 21.82], [4.897, 6.128, 21.827], [3.598, 10.051, 19.869], [10.144, -0.237, 22.12], [4.859, 3.194, 19.634], [6.645, 6.447, 23.646], [10.147, 6.449, 23.645], [4.903, 8.852, 21.634], [4.894, 3.601, 21.638], [3.146, -0.236, 22.119], [4.527, 6.877, 19.124], [5.663, 8.653, 15.137], [1.396, 0.876, 21.836], [6.369, 6.077, 18.402], [4.898, 7.597, 23.218], [7.957, -0.176, 14.541], [3.147, 8.89, 23.588], [8.397, 2.347, 23.215], [5.125, 8.7, 19.575], [3.084, 1.363, 16.114], [8.397, 3.605, 21.633], [6.651, 1.196, 23.643], [8.396, 7.598, 23.22], [10.145, 3.641, 23.59], [6.649, -0.239, 22.118], [3.191, 4.668, 19.952], [1.408, -0.32, 18.114], [0.635, 8.565, 17.088], [8.34, 8.409, 19.513], [6.851, 8.132, 17.824], [1.397, 2.349, 23.223], [4.8, 4.288, 17.956], [3.148, 5.011, 22.123], [10.142, 8.891, 23.591], [9.709, 10.021, 19.948], [8.35, 6.359, 18.773], [8.566, 2.695, 15.716], [5.052, 1.731, 17.921], [6.135, 9.238, 16.701], [8.604, 0.669, 15.907], [9.62, 4.159, 17.659], [9.482, 9.875, 17.046], [6.591, 9.404, 13.767], [7.221, 4.433, 17.387], [10.08, 5.886, 18.384], [2.16, 4.782, 14.925], [4.7, 6.566, 16.62], [0.417, 4.42, 15.279], [10.164, 6.734, 16.371], [6.783, 1.045, 18.471], [8.47, 1.691, 18.102], [10.35, 3.008, 16.442], [1.695, 0.62, 15.158], [1.736, 3.136, 11.686], [0.989, 2.42, 17.792], [10.356, 7.75, 18.766], [10.077, 4.865, 20.022]]}, "run_times": ["melt and quench of 2 cells with the learned potential PET-MAD, 64 runs (165 atoms): 2,324 to 6,083 s each on 4 vCPUs (AMD EPYC, Intel Xeon).", "r²SCAN relaxation, 128 runs (165 atoms): 109 to 715 s each on 16 vCPUs (AMD EPYC, Intel Xeon).", "HSE06 single point, 4 runs (165 atoms): 461 to 932 s each on 16 vCPUs (AMD EPYC, Intel Xeon)."]}